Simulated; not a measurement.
{"formula": "Rb2MoF7", "space_group": "Pmn2_1", "property": "magnetic ordering temperature, exchange couplings and magnons", "method": {"name": "r²SCAN+U (U = 2.7 eV on Mo) fit to collinear orders' energies, with a classical Monte Carlo", "program": "The DFT code and UppASD 6.0.2", "known_error": "On oxides and fluorides with a U it was mostly too low, and came within a quarter of the measured ordering temperature for 7 of 9 in our first test but only 1 of 11 in a second, where it gave 0.1 to 2 times the measured one, and it was far too high for a ferromagnetic iodide."}, "notes": ["These values belong to the calculated collinear order, which may well not be the real one, and another order would have others.", "The couplings are from the energies of collinear orders, with the relaxed crystal held. 13 runs were made, in cells of up to 40 atoms. The k-meshes have 16 to 36 points.", "The model leaves out anisotropy, which can hold a collinear order against a small gain.", "The Curie–Weiss temperature is much rougher than an ordering temperature, and can have the wrong sign where couplings compete.", "A coupling's neighbours are the number of such pairs that an atom of its first site has, on average.", "With the same couplings, quantum spins S would have mean-field and Curie–Weiss temperatures (S + 1)/S times as large as these classical ones.", "With a U the couplings and magnons may still be too strong. Classical spins order too low, which can hide that in the temperature.", "The remaining notes are on the crystal's structure and ground state.", "The gap in r²SCAN+U may be too narrow, but a U on Mo or W can also open a gap in a crystal that is really a metal.", "r²SCAN+U can choose the wrong magnetic order, or give one to a crystal that really has none.", "A U can give moments to a compound with one d electron that really has none, as it does the metal SrVO₃, and VO₂, whose ions really pair.", "With a U, an order of the d orbitals can distort a crystal far more than it really does."], "caution": "Some of these results are doubtful; see the notes after them.", "values": {"curie_temperature_K": null, "mean_field_temperature_K": null, "curie_weiss_temperature_K": -0.15, "model_keeps_the_order": false, "magnon_bandwidth_meV": null, "mean_spins_with_what_they_induce_μB": {"Mo": 1.0}, "chief_couplings": [{"pair": "Mo–Mo", "distance_Å": 5.87, "neighbours": 2, "J_meV": 0.0}, {"pair": "Mo–Mo", "distance_Å": 5.99, "neighbours": 2, "J_meV": -0.03}, {"pair": "Mo–Mo", "distance_Å": 6.5, "neighbours": 4, "J_meV": 0.0}, {"pair": "Mo–Mo", "distance_Å": 6.81, "neighbours": 4, "J_meV": 0.0}, {"pair": "Mo–Mo", "distance_Å": 8.39, "neighbours": 4, "J_meV": 0.0}]}, "structure": {"cell": {"a": 5.988, "b": 10.333, "c": 5.872}, "sites": [["Rb", "2a", 0, 0.0067, 0], ["Rb", "2a", 0, 0.3565, 0.496], ["Mo", "2a", 0, 0.7594, 0.494], ["F", "2a", 0, 0.9502, 0.5013], ["F", "4b", 0.1931, 0.6093, 0.4904], ["F", "4b", 0.2088, 0.8006, 0.7386], ["F", "4b", 0.218, 0.8019, 0.2597]], "relaxed_in": "r²SCAN+U (U = 2.7 eV on Mo)", "starting_structure": "a guess, made by putting other elements into another crystal's structure, and relaxing or resizing it with learned potentials"}, "ground_state": {"method": "r²SCAN+U", "program": "dft", "energy_above_hull_meV_per_atom": 0, "magnetic_order": "ferromagnetic", "kind_of_order_is_decided_in_this_method": false}, "notes_on_the_results": {"notes": ["They are fitted to E = −Σ J e·e over pairs of unit vectors, so a positive J favours parallel spins. There are 5 couplings, out to 8.4 Å, which take in those of longer bonds. The fit misses the energies by 0.00 meV per spin, where those energies span 0.07 meV per spin. One of the orders lies 0.05 meV per spin below the calculated order.", "All of one atom's couplings add up to: Mo −0.04 meV.", "Cooled in UppASD, the model ends in a spiral or canted state, 0.05 meV per spin below this order. In that state the Mo–Mo pairs at 5.99 Å that are parallel in this order have a mean cosine of −1.00, and the Mo–Mo pairs at 6.81 Å that are parallel in this order have a mean cosine of 0.00.", "In a classical Monte Carlo (UppASD) the cooled state orders at 0.08 K, against 0.24 K in mean field. Since that state isn't the collinear order that was calculated, neither of its temperatures is given as a value. In one direction its order has next to no stiffness, since its layers or chains are hardly coupled or since couplings cancel, and a lone layer or chain of such spins never quite orders. So the Monte Carlo's figure is only an estimate: the temperature at which the order spreads across the finite sample that was simulated, or across one of its layers. Whether and where the real crystal orders would depend on its anisotropy and on quantum fluctuations, which are left out.", "The remaining notes are on the crystal's structure and ground state.", "The crystal's structure is within 0.1 Å of space group Pmmn.", "The crystal's relaxation began in space group Pmmn with 20 atoms in the primitive cell, and didn't keep that symmetry.", "The magnetic order is undecided, since the lowest states are too close to rank with confidence."]}, "run_times": {"this_property": ["r²SCAN+U single point, 12 runs (spin-polarised): from 12 s (20 atoms, 36 k-points) to 53 s (40 atoms, 16 k-points) on 16 vCPUs, summing to 4.5 min.", "r²SCAN+U single point (20 atoms, 36 k-points, spin-polarised): 30 s on 4 vCPUs (Intel Xeon).", "UppASD, classical Heisenberg Monte Carlo temperature scan with the model's ground state (2 spins and 16 couplings per cell, supercells of some thousands of spins): 30 s on 16 vCPUs (AMD EPYC).", "Together these used 81 vCPU-minutes."]}}